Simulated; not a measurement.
{"formula": "Y4SbAs3", "space_group": "Cmmm", "property": "band gap", "method": {"name": "HSE06, without phonons or spin–orbit coupling, but for the values that name the coupling", "program": "dft", "known_error": "In our tests HSE06 closed several narrow gaps, of up to 0.3 eV, and an optical one of 0.75 eV. A zero can also be false where the real crystal has a lower symmetry."}, "structure": {"cell": {"a": 8.363, "b": 11.806, "c": 4.164}, "sites": [["Y", "4g", 0.2392, 0, 0], ["Y", "4j", 0, 0.2448, 0.5], ["Sb", "2c", 0.5, 0, 0.5], ["As", "2d", 0, 0, 0.5], ["As", "4e", 0.25, 0.25, 0]], "relaxed_in": "r²SCAN+rVV10", "starting_structure": "a calculated one from the Alexandria database"}, "values": {"band_gap_eV": 0.0, "band_gap_with_spin_orbit_eV": 0.0}, "ground_state": {"method": "r²SCAN+rVV10", "program": "dft", "energy_above_hull_meV_per_atom": 27, "band_gap_eV": 0.0, "band_gap_with_spin_orbit_eV": 0.0, "magnetic_order": "none"}, "notes_on_the_results": {"notes": ["When HSE06 is made self-consistent with spin–orbit coupling, there is still no gap."]}, "run_times": {"this_property": ["HSE06 single point with band energies (8 atoms, 105 k-points, bands at 4 k-points): 40 s on 16 vCPUs (Intel Xeon).", "r²SCAN+SOC single point with band energies (8 atoms, 120 k-points, with a search for the band edges over many further k-points): 29 s on 16 vCPUs (Intel Xeon).", "HSE06+SOC single point with band energies (8 atoms, 105 k-points, bands at 1 k-point): 3.4 min on 32 vCPUs (Intel Xeon).", "r²SCAN single point, 2 runs (8 atoms): 11 s (54 k-points) and 27 s (432 k-points) on 4 vCPUs (Intel Xeon).", "r²SCAN single point with band energies (8 atoms, 240 k-points, bands at 188 k-points): 22 s on 16 vCPUs (Intel Xeon).", "Together these used 2.3 vCPU-hours."]}}